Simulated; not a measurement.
{"formula": "CaFe2F10", "space_group": "Pc", "property": "infrared spectrum", "method": {"name": "r²SCAN+U (U = 2.5 eV on Fe), from the harmonic vibrations at Γ and the Born charges, with those charges from Berry phases, and with the electronic permittivity in HSE06", "program": "dft", "known_error": "In our tests of r²SCAN on 200 measured infrared and Raman lines of 41 crystals, half of the frequencies were within 1.6% and nine in ten within 7%, soft ones worst, but no intensity was compared with a measurement; none of those tests was on a magnet."}, "notes": ["In our tests HSE06's electronic permittivity was 5% below the measured one in MnO, and 7 to 25% below PBEsol+U's in four oxides.", "By symmetry, the optical modes are 37A′ + 38A″, seen in both Raman and infrared spectra.", "Only a few kinds of bond are examined in naming a mode's motion, so it may also stretch others.", "The lines are at their harmonic, transverse frequencies. Stability away from Γ wasn't calculated. Intensities are areas, averaged over directions and for a mole of the formula as it's written. A relative one has the largest as 100. Brackets give the direction of the field that is absorbed. Only the main shares of the kinetic energy are given.", "The remaining notes are on the crystal's structure and ground state.", "In our tests on five chlorides and bromides, the gap in r²SCAN with a U was up to 1.5 eV too narrow. We have tested no fluoride, whose gap may be several eV too narrow.", "r²SCAN+U can choose the wrong magnetic order, or give one to a crystal that really has none."], "caution": "Some of these results are doubtful; see the notes after them.", "values": {"infrared_active_lines": 75, "strongest_line_cm-1": 621, "its_intensity_km_per_mol": 527, "total_intensity_km_per_mol": 4126, "highest_polar_longitudinal_frequency_cm-1": 764, "lines": [{"frequency_cm-1": 34, "symmetry": "A″ (∥ b)", "relative_intensity": 0, "raman_active": true, "kinetic_energy": "F 99%"}, {"frequency_cm-1": 39, "symmetry": "A″ (∥ b)", "relative_intensity": 0, "raman_active": true, "kinetic_energy": "F 94%"}, {"frequency_cm-1": 46, "symmetry": "A′ (⊥ b)", "relative_intensity": 0, "raman_active": true, "kinetic_energy": "F 64%, Fe 36%"}, {"frequency_cm-1": 56, "symmetry": "A′ (⊥ b)", "relative_intensity": 0, "raman_active": true, "kinetic_energy": "F 97%"}, {"frequency_cm-1": 58, "symmetry": "A″ (∥ b)", "relative_intensity": 0, "raman_active": true, "kinetic_energy": "F 92%"}, {"frequency_cm-1": 65, "symmetry": "A′ (⊥ b)", "relative_intensity": 0, "raman_active": true, "kinetic_energy": "F 93%"}, {"frequency_cm-1": 72, "symmetry": "A″ (∥ b)", "relative_intensity": 0, "raman_active": true, "kinetic_energy": "F 62%, Fe 25%"}, {"frequency_cm-1": 73, "symmetry": "A′ (⊥ b)", "relative_intensity": 0, "raman_active": true, "kinetic_energy": "F 64%, Fe 31%"}, {"frequency_cm-1": 80, "symmetry": "A′ (⊥ b)", "relative_intensity": 0, "raman_active": true, "kinetic_energy": "F 56%, Fe 32%"}, {"frequency_cm-1": 90, "symmetry": "A″ (∥ b)", "relative_intensity": 0, "raman_active": true, "kinetic_energy": "F 82%"}, {"frequency_cm-1": 98, "symmetry": "A″ (∥ b)", "relative_intensity": 0, "raman_active": true, "kinetic_energy": "F 74%, Fe 25%"}, {"frequency_cm-1": 104, "symmetry": "A′ (⊥ b)", "relative_intensity": 0, "raman_active": true, "kinetic_energy": "F 90%"}, {"frequency_cm-1": 115, "symmetry": "A′ (⊥ b)", "relative_intensity": 0, "raman_active": true, "kinetic_energy": "F 94%"}, {"frequency_cm-1": 123, "symmetry": "A″ (∥ b)", "relative_intensity": 0, "raman_active": true, "kinetic_energy": "F 72%, Fe 27%"}, {"frequency_cm-1": 133, "symmetry": "A′ (⊥ b)", "relative_intensity": 0, "raman_active": true, "kinetic_energy": "F 78%, Fe 21%"}, {"frequency_cm-1": 139, "symmetry": "A″ (∥ b)", "relative_intensity": 0, "raman_active": true, "kinetic_energy": "F 85%"}, {"frequency_cm-1": 145, "symmetry": "A″ (∥ b)", "relative_intensity": 5, "raman_active": true, "kinetic_energy": "F 61%, Ca 27%"}, {"frequency_cm-1": 146, "symmetry": "A″ (∥ b)", "relative_intensity": 1, "raman_active": true, "kinetic_energy": "F 62%, Ca 34%"}, {"frequency_cm-1": 161, "symmetry": "A′ (⊥ b)", "relative_intensity": 0, "raman_active": true, "kinetic_energy": "F 74%, Ca 19%"}, {"frequency_cm-1": 164, "symmetry": "A″ (∥ b)", "relative_intensity": 0, "raman_active": true, "kinetic_energy": "F 89%"}, {"frequency_cm-1": 170, "symmetry": "A′ (⊥ b)", "relative_intensity": 7, "raman_active": true, "kinetic_energy": "F 89%"}, {"frequency_cm-1": 182, "symmetry": "A″ (∥ b)", "relative_intensity": 1, "raman_active": true, "kinetic_energy": "F 86%"}, {"frequency_cm-1": 183, "symmetry": "A′ (⊥ b)", "relative_intensity": 5, "raman_active": true, "kinetic_energy": "F 82%"}, {"frequency_cm-1": 188, "symmetry": "A′ (⊥ b)", "relative_intensity": 4, "raman_active": true, "kinetic_energy": "F 97%"}, {"frequency_cm-1": 194, "symmetry": "A′ (⊥ b)", "relative_intensity": 6, "raman_active": true, "kinetic_energy": "F 83%, Ca 16%"}, {"frequency_cm-1": 201, "symmetry": "A′ (⊥ b)", "relative_intensity": 2, "raman_active": true, "kinetic_energy": "F 96%"}, {"frequency_cm-1": 205, "symmetry": "A″ (∥ b)", "relative_intensity": 0, "raman_active": true, "kinetic_energy": "F 82%, Ca 16%"}, {"frequency_cm-1": 211, "symmetry": "A′ (⊥ b)", "relative_intensity": 26, "raman_active": true, "kinetic_energy": "F 43%, Fe 31%, Ca 26%"}, {"frequency_cm-1": 220, "symmetry": "A″ (∥ b)", "relative_intensity": 4, "raman_active": true, "kinetic_energy": "F 52%, Ca 45%"}, {"frequency_cm-1": 222, "symmetry": "A′ (⊥ b)", "relative_intensity": 36, "raman_active": true, "kinetic_energy": "F 48%, Ca 39%"}, {"frequency_cm-1": 232, "symmetry": "A″ (∥ b)", "relative_intensity": 0, "raman_active": true, "kinetic_energy": "F 93%"}, {"frequency_cm-1": 233, "symmetry": "A″ (∥ b)", "relative_intensity": 21, "raman_active": true, "kinetic_energy": "F 59%, Ca 38%"}, {"frequency_cm-1": 238, "symmetry": "A′ (⊥ b)", "relative_intensity": 36, "raman_active": true, "kinetic_energy": "F 53%, Ca 26%, Fe 21%"}, {"frequency_cm-1": 248, "symmetry": "A″ (∥ b)", "relative_intensity": 14, "raman_active": true, "kinetic_energy": "F 82%, Ca 16%"}, {"frequency_cm-1": 251, "symmetry": "A′ (⊥ b)", "relative_intensity": 3, "raman_active": true, "kinetic_energy": "F 52%, Ca 38%"}, {"frequency_cm-1": 256, "symmetry": "A″ (∥ b)", "relative_intensity": 0, "raman_active": true, "kinetic_energy": "F 76%, Ca 17%"}, {"frequency_cm-1": 263, "symmetry": "A′ (⊥ b)", "relative_intensity": 88, "raman_active": true, "kinetic_energy": "F 55%, Fe 32%"}, {"frequency_cm-1": 276, "symmetry": "A′ (⊥ b)", "relative_intensity": 1, "raman_active": true, "kinetic_energy": "F 78%, Fe 20%"}, {"frequency_cm-1": 281, "symmetry": "A″ (∥ b)", "relative_intensity": 4, "raman_active": true, "kinetic_energy": "F 91%"}, {"frequency_cm-1": 286, "symmetry": "A″ (∥ b)", "relative_intensity": 2, "raman_active": true, "kinetic_energy": "F 80%, Fe 18%"}, {"frequency_cm-1": 290, "symmetry": "A′ (⊥ b)", "relative_intensity": 0, "raman_active": true, "kinetic_energy": "F 98%"}, {"frequency_cm-1": 293, "symmetry": "A″ (∥ b)", "relative_intensity": 4, "raman_active": true, "kinetic_energy": "F 81%"}, {"frequency_cm-1": 296, "symmetry": "A′ (⊥ b)", "relative_intensity": 6, "raman_active": true, "kinetic_energy": "F 72%, Fe 18%"}, {"frequency_cm-1": 297, "symmetry": "A″ (∥ b)", "relative_intensity": 1, "raman_active": true, "kinetic_energy": "F 85%"}, {"frequency_cm-1": 300, "symmetry": "A′ (⊥ b)", "relative_intensity": 3, "raman_active": true, "kinetic_energy": "F 76%, Fe 20%"}, {"frequency_cm-1": 301, "symmetry": "A″ (∥ b)", "relative_intensity": 1, "raman_active": true, "kinetic_energy": "F 91%"}, {"frequency_cm-1": 303, "symmetry": "A″ (∥ b)", "relative_intensity": 3, "raman_active": true, "kinetic_energy": "F 89%"}, {"frequency_cm-1": 306, "symmetry": "A′ (⊥ b)", "relative_intensity": 1, "raman_active": true, "kinetic_energy": "F 82%"}, {"frequency_cm-1": 310, "symmetry": "A′ (⊥ b)", "relative_intensity": 3, "raman_active": true, "kinetic_energy": "F 94%"}, {"frequency_cm-1": 317, "symmetry": "A″ (∥ b)", "relative_intensity": 1, "raman_active": true, "kinetic_energy": "F 73%, Fe 22%"}, {"frequency_cm-1": 333, "symmetry": "A′ (⊥ b)", "relative_intensity": 3, "raman_active": true, "kinetic_energy": "F 73%, Fe 17%"}, {"frequency_cm-1": 340, "symmetry": "A′ (⊥ b)", "relative_intensity": 5, "raman_active": true, "kinetic_energy": "F 81%"}, {"frequency_cm-1": 340, "symmetry": "A″ (∥ b)", "relative_intensity": 0, "raman_active": true, "kinetic_energy": "F 68%, Fe 22%"}, {"frequency_cm-1": 365, "symmetry": "A″ (∥ b)", "relative_intensity": 0, "raman_active": true, "kinetic_energy": "F 89%", "motion": "stretches Fe–F"}, {"frequency_cm-1": 391, "symmetry": "A″ (∥ b)", "relative_intensity": 5, "raman_active": true, "kinetic_energy": "Fe 75%, F 25%", "motion": "stretches Fe–F"}, {"frequency_cm-1": 402, "symmetry": "A″ (∥ b)", "relative_intensity": 1, "raman_active": true, "kinetic_energy": "Fe 65%, F 33%", "motion": "stretches Fe–F"}, {"frequency_cm-1": 425, "symmetry": "A′ (⊥ b)", "relative_intensity": 65, "raman_active": true, "kinetic_energy": "F 97%", "motion": "stretches Fe–F"}, {"frequency_cm-1": 437, "symmetry": "A″ (∥ b)", "relative_intensity": 2, "raman_active": true, "kinetic_energy": "F 99%", "motion": "stretches Fe–F"}, {"frequency_cm-1": 463, "symmetry": "A′ (⊥ b)", "relative_intensity": 21, "raman_active": true, "kinetic_energy": "F 97%", "motion": "stretches Fe–F"}, {"frequency_cm-1": 472, "symmetry": "A′ (⊥ b)", "relative_intensity": 26, "raman_active": true, "kinetic_energy": "F 96%", "motion": "stretches Fe–F"}, {"frequency_cm-1": 487, "symmetry": "A″ (∥ b)", "relative_intensity": 3, "raman_active": true, "kinetic_energy": "F 98%", "motion": "stretches Fe–F"}, {"frequency_cm-1": 497, "symmetry": "A′ (⊥ b)", "relative_intensity": 17, "raman_active": true, "kinetic_energy": "F 98%", "motion": "stretches Fe–F"}, {"frequency_cm-1": 504, "symmetry": "A″ (∥ b)", "relative_intensity": 1, "raman_active": true, "kinetic_energy": "F 98%", "motion": "stretches Fe–F"}, {"frequency_cm-1": 582, "symmetry": "A′ (⊥ b)", "relative_intensity": 10, "raman_active": true, "kinetic_energy": "F 95%", "motion": "stretches Fe–F"}, {"frequency_cm-1": 585, "symmetry": "A′ (⊥ b)", "relative_intensity": 0, "raman_active": true, "kinetic_energy": "F 96%", "motion": "stretches Fe–F"}, {"frequency_cm-1": 595, "symmetry": "A″ (∥ b)", "relative_intensity": 8, "raman_active": true, "kinetic_energy": "F 97%", "motion": "stretches Fe–F"}, {"frequency_cm-1": 605, "symmetry": "A″ (∥ b)", "relative_intensity": 6, "raman_active": true, "kinetic_energy": "F 97%", "motion": "stretches Fe–F"}, {"frequency_cm-1": 608, "symmetry": "A′ (⊥ b)", "relative_intensity": 41, "raman_active": true, "kinetic_energy": "F 62%, Fe 38%", "motion": "stretches Fe–F"}, {"frequency_cm-1": 621, "symmetry": "A″ (∥ b)", "relative_intensity": 100, "raman_active": true, "kinetic_energy": "F 61%, Fe 39%", "motion": "stretches Fe–F"}, {"frequency_cm-1": 626, "symmetry": "A′ (⊥ b)", "relative_intensity": 62, "raman_active": true, "kinetic_energy": "F 63%, Fe 37%", "motion": "stretches Fe–F"}, {"frequency_cm-1": 662, "symmetry": "A″ (∥ b)", "relative_intensity": 0, "raman_active": true, "kinetic_energy": "F 65%, Fe 35%", "motion": "stretches Fe–F"}, {"frequency_cm-1": 703, "symmetry": "A′ (⊥ b)", "relative_intensity": 44, "raman_active": true, "kinetic_energy": "F 63%, Fe 37%", "motion": "stretches Fe–F"}, {"frequency_cm-1": 714, "symmetry": "A″ (∥ b)", "relative_intensity": 40, "raman_active": true, "kinetic_energy": "F 63%, Fe 37%", "motion": "stretches Fe–F"}, {"frequency_cm-1": 725, "symmetry": "A′ (⊥ b)", "relative_intensity": 21, "raman_active": true, "kinetic_energy": "F 63%, Fe 37%", "motion": "stretches Fe–F"}, {"frequency_cm-1": 754, "symmetry": "A″ (∥ b)", "relative_intensity": 6, "raman_active": true, "kinetic_energy": "F 60%, Fe 40%", "motion": "stretches Fe–F"}]}, "structure": {"cell": {"a": 5.332, "b": 9.902, "c": 7.626, "beta": 111.4}, "sites": [["Ca", "2a", 0, 0.2354, 0], ["Fe", "2a", 0.3495, 0.0082, 0.3514], ["Fe", "2a", 0.5781, 0.498, 0.6271], ["F", "2a", 0.0707, 0.1236, 0.2931], ["F", "2a", 0.119, 0.1272, 0.7597], ["F", "2a", 0.2952, 0.4019, 0.5893], ["F", "2a", 0.3278, 0.0545, 0.092], ["F", "2a", 0.3734, 0.3537, 0.0296], ["F", "2a", 0.5686, 0.1378, 0.4524], ["F", "2a", 0.5816, 0.4496, 0.3788], ["F", "2a", 0.628, 0.1045, 0.8846], ["F", "2a", 0.7944, 0.3586, 0.7378], ["F", "2a", 0.8687, 0.3984, 0.1611]], "relaxed_in": "r²SCAN+U (U = 2.5 eV on Fe)", "starting_structure": "a calculated one from the Materials Project"}, "ground_state": {"method": "r²SCAN+U", "program": "dft", "energy_above_hull_meV_per_atom": 8, "magnetic_order": "antiferromagnetic"}, "notes_on_the_results": {"notes": ["The second strongest line, at 263 cm⁻¹, is 88% as strong as the strongest, so a small error could make them change places.", "The Born charges, as means over directions and each element's atoms, are 2.73 for Ca, 3.49 for Fe and −0.97 for F. A line's dipole needn't follow from the mean Born charges, since their principal values run from 2.92 to 4.41 for Fe and from −2.79 to −0.28 for F."]}, "run_times": {"this_property": ["r²SCAN+U finite-difference Γ-point phonons with their ground state (26 atoms, 60 k-points, spin-polarised): 69 min on 16 vCPUs (Intel Xeon).", "r²SCAN+U single point with Berry-phase polarisation, 79 runs (26 atoms, 140 k-points, spin-polarised): 37 s to 2.4 min each on 16 vCPUs, summing to 1.9 h.", "HSE06 single point (26 atoms, 24 k-points, spin-polarised): 15 min on 16 vCPUs (Intel Xeon).", "HSE06 DFPT permittivity and Born charges with their ground state (26 atoms, 24 k-points, further k-points of its own for the field's response, spin-polarised): 27 min on 32 vCPUs (Intel Xeon).", "Together these used 68 vCPU-hours."]}}